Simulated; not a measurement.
{"molecule": "BiF3", "what": "The cross section and rate for the ionisation of bismuth trifluoride by electrons, with its polarisability, in the gas", "formula": "BiF3", "about": "Each species is calculated as one molecule in vacuum, in its lowest form found. Molecules are chosen to fill series, and some have never been made.", "series": ["The ions of MF3, in the gas", "The ions of BiX3, in the gas", "The ions of BiFₙ, in the gas"], "method": {"structure": "The lowest form found of the neutral, a singlet, from starts that the learned potential OrbMol-v2 proposed. It was relaxed in ωB97X-D3(BJ), in PySCF.", "cross_section": "The binary-encounter-Bethe (BEB) model of Kim and Rudd (Phys. Rev. A 50, 3954), a formula with no fitted constant, on the binding and kinetic energies of Hartree–Fock orbitals from PySCF 2.15.1. Those are in def2-TZVP. The level with the largest share (90%) of the orbital that ωB97X-D3(BJ)'s ion lacks is moved to ωB97M-V's vertical ionisation energy, as is any that lies above that, and the others keep Hartree–Fock's energies, which are often too deep. The rates depend strongly on those levels, so they're rougher than the peak. It's the total over all the ions that a collision gives, but leaves out excitation followed by autoionisation. Orbitals of like energies are listed together. Atoms beyond Ne have that basis uncontracted, and SBKJC core potentials, after Huo and Kim (Chem. Phys. Lett. 319, 576). Ionisation from those cores is left out.", "on_G₀W₀'s_levels": "The same sum, on ωB97X-D3(BJ)'s orbitals in that basis, with their binding energies from PySCF's G₀W₀ (density-fitted, by analytic continuation), and with no level moved. Each estimates a band of the photoelectron spectrum, without spin–orbit coupling, though beyond about 20 eV a real band often breaks up into satellites. Levels that DFT puts deeper than 40 eV only keep DFT's energies, and are marked so. A level's make-up is Löwdin's, in the free atoms' orbitals.", "dipole_and_polarisability": "ωB97M-V without its VV10 term, in PySCF, with all electrons in x2c-TZVPPall and diffuse functions. The polarisability is the electronic part alone, from the dipole in small static fields."}, "checks_against_measurements": ["On 13 measured peak cross sections of main-group molecules (etchants, CO2 and halides of Si, Ga, Ge and Sn), BEB on Hartree–Fock's levels is off by a mean of 1.54 Å² (20.6%), and it misses the limits that were set beforehand (20% in values, 50% in their differences, and 85% of those with the right sign). Its mean signed error is -9.8%, and its largest is 3.71 Å². Its differences between related molecules are 38% off, and 10 of the 11 that are clearly not zero have the right sign. On those 13, BEB on G₀W₀'s levels is off by 22.7%, and misses the limits too. On 7 more (alcohols, oxides of nitrogen and C2H2), which are too few to judge, the two are off by 12.5% and 20.6%, or 16.1% and 19.5% with a rough value for SiMe4.", "The rates, and the cross sections away from the peak, aren't checked.", "On 240 measured photoelectron bands up to 20 eV, of 50 small closed-shell molecules with no metal (matched in order), G₀W₀ is off by a mean of 0.24 eV (1.6%) and at most 1.0 eV, which passes the limit of 3% that was set beforehand. On 58 measured first bands of closed shells, many with heavy atoms, G₀W₀ is off by a mean of 0.15 eV (1.3%) and at most 0.5 eV, which passes the limit of 3% that was set beforehand. Radicals' aren't checked.", "On 16 measured polarisabilities (of hydrides, halides, three metallocenes and OsO4), ωB97M-V is off by a mean of 0.31 Å³ (3.6%), which passes the limit of 6% that was set beforehand, as do its trends. It had no case like this one, so this counts as unchecked."], "vertical_ionisation_energy_eV": {"ωB97M-V": 12.65, "PBE0-D3(BJ)": 12.47, "r²SCAN-D4": 12.25, "B2GP-PLYP-D3(BJ)": 12.71, "CCSD(T)": 12.7}, "Hartree–Fock_orbitals_[binding_eV,kinetic_eV,electrons]": [[13.6, 50.4, 2, "moved to the ionisation energy"], [16.5, 84.5, 6], [17.0, 81.3, 4], [17.7, 73.7, 6], [22.6, 41.7, 2], [41.7, 103.7, 6], [714.6, 1013.5, 6]], "BEB_cross_section_Å²": {"15 eV": 0.136, "20 eV": 0.911, "30 eV": 2.88, "50 eV": 4.97, "70 eV": 5.83, "100 eV": 6.18, "200 eV": 5.57, "500 eV": 3.63, "1000 eV": 2.3}, "its_peak": {"eV": 106, "Å²": 6.19}, "BEB_rate_coefficient_for_Maxwellian_electrons_m³_per_s": {"kT = 2 eV": {"value": 2.3e-17, "with_the_methods'_highest_and_lowest_ionisation_energies": [2.2e-17, 2.7e-17]}, "kT = 3 eV": {"value": 3.3e-16, "with_the_methods'_highest_and_lowest_ionisation_energies": [3.2e-16, 3.6e-16]}, "kT = 5 eV": {"value": 3.5e-15, "with_the_methods'_highest_and_lowest_ionisation_energies": [3.5e-15, 3.7e-15]}, "kT = 10 eV": {"value": 2.7e-14, "with_the_methods'_highest_and_lowest_ionisation_energies": [2.7e-14, 2.8e-14]}}, "on_G₀W₀'s_levels": {"G₀W₀_levels_[binding_eV,kinetic_eV,electrons,make-up]": [[12.9, 64.7, 2, "65% F 2p, 21% Bi 6s"], [14.3, 86.1, 6, "99% F 2p"], [14.6, 81.9, 4, "99% F 2p"], [15.3, 68.4, 2, "83% F 2p"], [15.8, 72.8, 4, "86% F 2p"], [20.8, 37.0, 2, "59% Bi 6s, 31% F 2p"], [35.6, 103.8, 6, "91% F 2s"], [673.0, 1012.9, 6, "100% F 1s", "DFT's"]], "BEB_cross_section_Å²": {"15 eV": 0.186, "20 eV": 1.54, "30 eV": 3.85, "50 eV": 6.18, "70 eV": 7.07, "100 eV": 7.39, "200 eV": 6.54, "500 eV": 4.21, "1000 eV": 2.65}, "its_peak": {"eV": 101, "Å²": 7.39}, "BEB_rate_coefficient_for_Maxwellian_electrons_m³_per_s": {"kT = 2 eV": 3.8e-17, "kT = 3 eV": 5.4e-16, "kT = 5 eV": 5.3e-15, "kT = 10 eV": 3.7e-14}, "agreement": "Its first level, at 12.85 eV, is 2% above ωB97M-V's vertical ionisation energy. Its peak is 19% above that on Hartree–Fock's levels, and its rate at kT = 3 eV is 63% above theirs."}, "in_ωB97M-V": {"dipole_moment_D": 5.11, "mean_polarisability_Å³": 5.77}, "atoms_in_ωB97X-D3(BJ)_Å": "Bi 0.000 0.000 0.000; F 1.666 -0.967 -0.492; F 0.907 1.723 0.395; F -0.025 -0.626 1.886", "run_times": ["ωB97X-D3(BJ) relaxations of a neutral species, with its vibrations, and its single points in four functionals and with spin–orbit coupling, and its ions at that structure, its Hartree–Fock orbitals and its dipole in small fields, in PySCF (4 atoms): 221 s on 4 vCPUs (AMD EPYC).", "ωB97X-D3(BJ) single points of a neutral and its cation, with the neutral's Hartree–Fock orbitals and G0W0 levels, in PySCF (4 atoms): 23 s on 4 vCPUs (AMD EPYC)."]}